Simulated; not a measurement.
{"formula": "Y2IrSi2", "space_group": "C2/m", "property": "Mössbauer parameters", "of": {"nucleus": "193Ir"}, "method": {"name": "r²SCAN", "program": "dft", "known_error": "These runs use the DFT code's usual PAW data, as the ground state did."}, "notes": ["The hyperfine field rests on the calculated magnetic order, leaves out its orbital and dipolar parts, which can be as large, and isn't given as a value. It has hardly been tested at this nucleus, and may be several times off.", "Spin–orbit coupling is left out, which can move the gradients at and beside Ir. In our tests it moved some heavy elements' by next to nothing, and Bi's in Bi₂Se₃ by over half.", "The gradients are those of the magnetic state, whose order, uneven filling of the orbitals or slight distortion can give a site a gradient or an asymmetry that the structure's symmetry forbids.", "Where the asymmetry is near 1, the signs and Vzz's axis say little.", "The remaining notes are on the crystal's structure and ground state.", "r²SCAN can give a metal moments that are too large, or that the real one lacks, and can choose the wrong order."], "structure": {"cell": {"a": 10.656, "b": 4.197, "c": 10.041, "beta": 119.28}, "sites": [["Y", "4i", 0.0067, 0, 0.1793], ["Y", "4i", 0.1854, 0, 0.6041], ["Ir", "4i", 0.2725, 0, 0.1223], ["Si", "4i", 0.3556, 0, 0.9346], ["Si", "4i", 0.4951, 0, 0.6251]], "relaxed_in": "r²SCAN", "starting_structure": "a calculated one, made by putting other elements into a structure from the Materials Project or the Crystallography Open Database and relaxing it with the learned potential PET-OMat"}, "values": {"sites": {"Ir": {"isomer_shift_mm_per_s": 0.09, "quadrupole_splitting_mm_per_s": 2.28, "Vzz_1e21_V_per_m2": 13.3, "asymmetry": 0.82, "Vzz_axis": "along c", "contact_hyperfine_field_T": null}}}, "ground_state": {"method": "r²SCAN", "program": "dft", "energy_above_hull_meV_per_atom": 0, "magnetic_order": "ferromagnetic"}, "notes_on_the_results": {"notes": ["The parameters are for atoms at rest. Velocities are for the γ ray of 73 keV. The splitting has the sign of eQVzz, for the ground level's tabulated quadrupole moment Q of +751 mb (Stone, IAEA, INDC(NDS)-0833, 2021).", "At Ir the calculation gives a contact hyperfine field of −2.0 T, counted as positive along the crystal's net spin moment.", "By Löwdin's projections in the DFT code, Ir's d orbitals hold 8.07 electrons, and dxy + dx²−y² − (dxz + dyz)/2 − dz² is +0.06, with z along the axis of Vzz. These counts move charge from anions to cations, so they compare only between sites with like neighbours, and to about 0.03 electron. A positive imbalance makes Vzz more positive, but uneven p orbitals, which aren't counted, often outweigh it.", "The isomer shift is against Ir metal, from the density at the nucleus by a straight line that is fitted to the measured shifts of 7 sites. So few sites make the known error itself unsure, and five of them are complex ions, which we calculated in salts of our own choice."]}, "run_times": {"this_property": ["r²SCAN single point with electric field gradients (10 atoms, 2,160 k-points, spin-polarised): 6.6 min on 16 vCPUs (Intel Xeon).", "r²SCAN single point with electric field gradients on a coarser k-mesh as a check (10 atoms, 1,080 k-points, spin-polarised): 83 s on 16 vCPUs (Intel Xeon).", "r²SCAN single point (10 atoms, 576 k-points, spin-polarised): 60 s on 16 vCPUs (AMD EPYC).", "Together these used 2.4 vCPU-hours."]}}